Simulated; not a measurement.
{"formula": "La8Zn", "space_group": "I4/mmm", "property": "optical response and colour of a metal", "method": {"name": "r²SCAN", "program": "dft", "known_error": "In our tests on 21 metals, its reflectance near 633 nm missed the measured one by 4 percentage points in the median, but by 19 to 28 in copper, TiN and AuAl₂, and in an earlier test by 38 in VN."}, "notes": ["The spectrum is that of independent particles, without local fields or spin–orbit coupling. The free electrons' damping isn't calculated, but taken as 0.1 eV. The transitions between bands are smeared by 0.1 eV, and their lifetimes, which would smooth peaks and dips, are left out.", "A reflectance is a flat surface's at normal incidence, and the colour is that of its mirror reflection in daylight. They and ε are means over polarisations. The film is free-standing and has that mean ε, and the sunlight is AM1.5G. The sphere is far smaller than the wavelength, and a value for a range is a mean over photon energy.", "r²SCAN misplaces the f levels of La, so the transitions from or to them are unreliable.", "The lowest plasmon is taken as the first energy at which ε₁ rises through zero with an ε₂ under 2, or under 5 if that zero is sharp. The strongest peak of energy loss can lie far higher. Over 8 eV ε₁ often grazes zero, so the plasmon can be many eV wide, and another zero could have counted. Its energy hasn't been tested against measurement."], "values": {"unscreened_plasma_energy_of_free_electrons_eV": 3.38, "least_unscreened_plasma_energy_over_polarisations_eV": 3.04, "polarisation_of_plasmon_and_onset": "along c", "lowest_plasmon_eV": 9.65, "interband_onset_eV": null, "reflectance_percent": {"450 nm": 75, "550 nm": 76, "633 nm": 75, "650 nm": 75}, "permittivity_at_633_nm": {"ε1": -20, "ε2": 23}, "interband_ε2": {"0.5 eV": 125, "0.75 eV": 90, "1 eV": 60, "1.25 eV": 48, "1.5 eV": 36, "2 eV": 22, "3 eV": 7.2, "5 eV": 3.5}, "plasmonic_quality_−ε1/ε2_at_633_nm": 0.87, "colour_CIELAB": {"L*": 90, "a*": -1, "b*": 0, "C*": 1}, "sunlight_absorbed_by_an_opaque_piece_percent": 25, "daylight_through_a_10_nm_film_percent": 19, "width_of_hyperbolic_range_eV": 0.0, "absorption_of_a_small_sphere_in_water_um2_per_um3": {"400 to 700 nm": 13, "700 to 1350 nm": 2.9}, "mean_interband_ε2_from_800_to_2500_nm": 67}, "structure": {"cell": {"a": 10.954, "c": 5.067}, "sites": [["La", "8h", 0.3312, 0.3312, 0], ["La", "8i", 0.3088, 0, 0], ["Zn", "2a", 0, 0, 0]], "relaxed_in": "r²SCAN", "starting_structure": "a calculated one from the Alexandria database"}, "ground_state": {"method": "r²SCAN", "program": "dft", "energy_above_hull_meV_per_atom": 82, "magnetic_order": "none"}, "notes_on_the_results": {"notes": ["The free electrons' plasma energy is 3.38 eV (3.0 across c and 4.0 along c). The plasmon is given for light polarised along c, where the crystal conducts best. With the transitions between bands, the lowest plasmon lies at 9.65 eV, where that polarisation's ε₁ rises through zero and ε₂, with the free electrons' part, is 0.38.", "For light polarised along c, the ε₂ of the transitions between bands is already over 1 at 0.3 eV, the lowest energy that is looked at, so no onset is given. A clear window, in which it stays under 1 just above the plasmon, is looked for only where the plasmon lies under 5 eV.", "At 633 nm, depending on the polarisation, it reflects 75% across c and 73% along c, a contrast of 2 points.", "The absorption of a small sphere of it in water has no strong, clear peak between 0.5 and 5 eV, but rises to 140 μm² per μm³ by 5 eV. The sphere's plasmon needs ε₁ near −3.5 and a small ε₂."]}, "run_times": {"this_property": ["r²SCAN single point with independent-particle optics (9 atoms, 192 k-points, 230 bands, k·p interpolation between the k-points): 4.5 min on 4 vCPUs (Intel Xeon)."]}}